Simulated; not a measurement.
{"formula": "Pd3CuSb", "space_group": "P2_1/m", "property": "electric field gradients and quadrupole couplings", "method": {"name": "r²SCAN", "program": "our DFT code", "known_error": "In our tests on 74 crystals, 83 quadrupole couplings of various elements lay typically 10% from the measured ones, and within 25% four times in five, though small ones can be far off."}, "notes": ["The gradients are for atoms at rest. Vzz is the tensor's principal value of largest size. A coupling is the size of eQVzz/h, for the isotope's tabulated quadrupole moment Q (Stone, IAEA, INDC(NDS)-0833, 2021). A site's number counts its element's sites in the structure's order.", "Spin–orbit coupling is left out, which can move the gradients at and beside Sb. In our tests it moved some heavy elements' by next to nothing, and Bi's in Bi₂Se₃ by over half."], "caution": "Some of these results are doubtful; see the notes after them.", "values": {"sites": {"Pd1": {"Vzz_1e21_V_per_m2": -1.67, "asymmetry": 0.72, "isotope": "105Pd", "quadrupole_coupling_size_MHz": 26.6, "highest_NQR_line_MHz": 7.37}, "Pd2": {"Vzz_1e21_V_per_m2": -4.46, "asymmetry": 0.7, "isotope": "105Pd", "quadrupole_coupling_size_MHz": 71.1, "highest_NQR_line_MHz": 19.8}, "Pd3": {"Vzz_1e21_V_per_m2": -3.58, "asymmetry": 0.49, "isotope": "105Pd", "quadrupole_coupling_size_MHz": 57.2, "highest_NQR_line_MHz": 16.4}, "Cu": {"Vzz_1e21_V_per_m2": 2.1, "asymmetry": 0.32, "Vzz_axis": "at 18° to its shortest bond (to Pd)", "isotope": "63Cu", "quadrupole_coupling_size_MHz": 11.2, "highest_NQR_line_MHz": 5.69}, "Sb": {"Vzz_1e21_V_per_m2": 11.2, "asymmetry": 0.13, "isotope": "121Sb", "quadrupole_coupling_size_MHz": 147, "highest_NQR_line_MHz": 43.9}}}, "structure": {"cell": {"a": 5.275, "b": 4.342, "c": 7.166, "beta": 108.92}, "sites": [["Pd", "2e", 0.1624, 0.25, 0.4888], ["Pd", "2e", 0.3144, 0.25, 0.9216], ["Pd", "2e", 0.7275, 0.25, 0.7289], ["Cu", "2e", 0.9714, 0.25, 0.1041], ["Sb", "2e", 0.6099, 0.25, 0.3029]], "relaxed_in": "r²SCAN", "starting_structure": "a calculated one from the Alexandria database"}, "ground_state": {"method": "r²SCAN", "program": "our DFT code", "energy_above_hull_meV_per_atom": 49, "magnetic_order": "none"}, "notes_on_the_results": {"notes": ["By Löwdin's projections, Cu's d orbitals hold 9.79 electrons, and dxy + dx²−y² − (dxz + dyz)/2 − dz² is +0.02, with z along the axis of Vzz. These counts move charge from anions to cations, so they compare only between sites with like neighbours, and to about 0.03 electron. A positive imbalance makes Vzz more positive, but uneven p orbitals, which aren't counted, often outweigh it.", "The gradient at Pd1, Pd2 and Pd3 is what is left of large parts that cancel. In our repeats of gradients over 0.3 × 10²¹ V/m² that passed our other checks, our DFT code's and VASP's sizes differed by over a quarter at 3 of 36 sites of Pd and 12 of 55 of Pt.", "At Pd1, Pd2, Pd3 and Sb, a coarser mesh of k-points may change the gradient by up to a quarter, or by 0.04 × 10²¹ V/m² where it is small."]}, "run_times": {"this_property": ["Our DFT code, r²SCAN single point with electric field gradients, 2 runs (10 atoms): 28 s (1,260 k-points) and 49 s (2,592 k-points) on 16 vCPUs (AMD EPYC).", "Our DFT code, r²SCAN single point (10 atoms, 560 k-points): 21 s on 16 vCPUs (AMD EPYC).", "Together these used 26 vCPU-minutes."]}}